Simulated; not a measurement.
{"formula": "Zr5AlSn3", "space_group": "P6_3/mcm", "property": "surface energy and work function", "of": {"face": "(1 0 -1 0)", "termination": "Sn, with Zr at 0.40 Å beneath it as cut"}, "method": {"name": "r²SCAN on a slab", "program": "dft", "known_error": "In our r²SCAN tests, work functions were 0.2 eV too low on average and up to 0.7 (37 faces of 16 crystals), and five elements' mean surface energies within 21% of measurement; compounds' are untested."}, "notes": ["The surface stress is rough: in our test on one face of a metal, it went from 0.8 to 1.9 N/m with the mesh and the thickness.", "The cut breaks 23.4 Zr–Sn (3.01 to 3.08 Å), 15.6 Zr–Zr (3.54 Å) and 7.8 Sn–Sn (3.56 Å) bonds per nm², for the two new faces together.", "The slab is bare and stoichiometric. A learned potential (PET-OMat) chose its cut and starting positions, from which r²SCAN relaxed it. A reconstruction may have been missed, and no other thickness was tried.", "The values leave out spin–orbit coupling."], "values": {"surface_energy_J_per_m2": 1.42, "work_function_eV": 4.28, "tensile_surface_stress_averaged_over_directions_N_per_m": 2.4, "outer_atoms_move_out_from_slab_middle_A": {"Sn": 0.01}}, "structure": {"cell": {"a": 8.712, "c": 5.895}, "sites": [["Zr", "4d", "1/3", "2/3", 0], ["Zr", "6g", 0.2692, 0, 0.25], ["Al", "2b", 0, 0, 0], ["Sn", "6g", 0.6141, 0, 0.25]], "relaxed_in": "r²SCAN", "starting_structure": "a measured one from the Crystallography Open Database", "slab": {"atoms": 36, "thickness_A": 15.1, "surface_cell": {"a": 5.9, "b": 8.71, "gamma": 90.0}}}, "ground_state": {"method": "r²SCAN", "program": "dft", "energy_above_hull_meV_per_atom": 0, "magnetic_order": "none"}, "run_times": {"this_property": ["The learned potential PET-OMat, first guess at the structure, which DFT may not use (18 atoms): 14 s on 4 vCPUs (AMD EPYC).", "The learned potential PET-OMat, screening and relaxations of candidate slabs, 4 runs: from 72 s (at most 112 atoms, 1 face) to 3.4 min (at most 112 atoms, 11 faces) on 16 vCPUs (AMD EPYC), summing to 7.9 min.", "r²SCAN relaxation in a fixed cell, 6 runs (cell with vacuum): from 36 s (36 atoms, 35 k-points, 5 steps) to 6.2 min (108 atoms, 12 k-points, 8 steps) on 16 vCPUs (AMD EPYC), summing to 14 min.", "r²SCAN single point, 11 runs: from 15 s (18 atoms, 539 k-points) to 4.8 min (108 atoms, 24 k-points, cell with vacuum) on 16 vCPUs (AMD EPYC), summing to 18 min.", "Together these used 11 vCPU-hours.", "These runs were for 6 cuts of its faces together."]}}